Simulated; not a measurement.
{"formula": "Co2NbIn", "space_group": "P4/mmm", "property": "Bader charges", "method": {"name": "r²SCAN, with Bader's analysis of the density", "program": "our DFT code", "known_error": "In our tests on over 100 crystals, our DFT code's and VASP's mean charges of an element differed by 0.01 e in the median, and by about 0.3 e at most, in perchlorates, where our DFT code's match a calculation with all the electrons."}, "notes": ["A Bader charge is not an oxidation state: in a salt it's usually smaller, and in an alloy it also counts how the atoms share the space.", "Our own script averages the atoms' charges, and gives any maximum of the density on a bond between two like atoms of a non-metal or metalloid to those atoms.", "Electrons between the atoms, as in an electride, count as an atom's unless the density has a maximum there.", "The remaining notes are on the crystal's structure and ground state.", "r²SCAN puts the magnetic metals Cr, Fe and Co too low in energy beside many of their compounds, so one that has been made can seem unstable, most of all where that element is among its competing phases.", "r²SCAN can give a metal moments that are too large, or that the real one lacks, and can choose the wrong order."], "values": {"mean_charges_e": {"Co": -0.58, "Nb": 1.01, "In": 0.15}, "mean_basin_volumes_Å3": {"Co": 14.3, "Nb": 13.8, "In": 17.6}}, "structure": {"cell": {"a": 3.131, "c": 6.132}, "sites": [["Co", "2g", 0, 0, 0.2266], ["Nb", "1c", 0.5, 0.5, 0], ["In", "1d", 0.5, 0.5, 0.5]], "relaxed_in": "r²SCAN", "starting_structure": "a calculated one from the Alexandria database"}, "ground_state": {"method": "r²SCAN", "program": "our DFT code", "energy_above_hull_meV_per_atom": 59, "magnetic_order": "antiferromagnetic"}, "notes_on_the_results": {"notes": ["The remaining notes are on the crystal's structure and ground state.", "The crystal lies 59 meV per atom above another structure of this formula, one built by analogy with a form of Co₂NbAl, in space group Fm-3m."]}, "run_times": {"this_property": ["Our DFT code, r²SCAN single point with Bader charges (8 atoms, 1,944 k-points, spin-polarised): 37 s on 16 vCPUs (Intel Xeon)."]}}